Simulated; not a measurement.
{"formula": "Y3Si2S8Br", "space_group": "C2/c", "property": "electric field gradients and quadrupole couplings", "method": {"name": "r²SCAN", "program": "dft", "known_error": "In our tests on 74 crystals, 83 quadrupole couplings of various elements lay typically 10% from the measured ones, and within 25% four times in five, though small ones can be far off."}, "notes": ["The gradients are for atoms at rest. Vzz is the tensor's principal value of largest size. A coupling is the size of eQVzz/h, for the isotope's tabulated quadrupole moment Q (Stone, IAEA, INDC(NDS)-0833, 2021). A site's number counts its element's sites in the structure's order.", "The remaining notes are on the crystal's structure and ground state.", "The gap in r²SCAN is typically 20 to 30% too narrow, by our tests."], "structure": {"cell": {"a": 15.784, "b": 7.437, "c": 10.773, "beta": 101.38}, "sites": [["Y", "4e", 0, 0.1455, 0.25], ["Y", "8f", 0.204, 0.3719, 0.6789], ["Si", "8f", 0.1559, 0.0392, 0.0198], ["S", "8f", 0.0688, 0.174, 0.5258], ["S", "8f", 0.141, 0.2604, 0.1375], ["S", "8f", 0.1425, 0.0948, 0.8247], ["S", "8f", 0.218, 0.4383, 0.4105], ["Br", "4e", 0, 0.5193, 0.25]], "relaxed_in": "r²SCAN", "starting_structure": "a guess, made by putting other elements into another crystal's structure, and relaxing or resizing it with learned potentials"}, "values": {"sites": {"Y1": {"Vzz_1e21_V_per_m2": 3.04, "asymmetry": 0.39}, "Y2": {"Vzz_1e21_V_per_m2": -4.64, "asymmetry": 0.5}, "Si": {"Vzz_1e21_V_per_m2": -1.05, "asymmetry": 0.15}, "S1": {"Vzz_1e21_V_per_m2": 9.45, "asymmetry": 0.51, "isotope": "33S", "quadrupole_coupling_size_MHz": 15.9, "highest_NQR_line_MHz": 8.27}, "S2": {"Vzz_1e21_V_per_m2": 9.57, "asymmetry": 0.22, "isotope": "33S", "quadrupole_coupling_size_MHz": 16.1, "highest_NQR_line_MHz": 8.09}, "S3": {"Vzz_1e21_V_per_m2": 8.29, "asymmetry": 0.26, "isotope": "33S", "quadrupole_coupling_size_MHz": 13.9, "highest_NQR_line_MHz": 7.03}, "S4": {"Vzz_1e21_V_per_m2": 6.79, "asymmetry": 0.56, "isotope": "33S", "quadrupole_coupling_size_MHz": 11.4, "highest_NQR_line_MHz": 5.98}, "Br": {"Vzz_1e21_V_per_m2": -12.1, "asymmetry": 0.35, "Vzz_axis": "at 90° to its shortest bond (to Y)", "isotope": "79Br", "quadrupole_coupling_size_MHz": 90.7, "highest_NQR_line_MHz": 46.2}}}, "ground_state": {"method": "r²SCAN", "program": "dft", "energy_above_hull_meV_per_atom": 17, "magnetic_order": "none"}, "notes_on_the_results": {"notes": ["By Löwdin's projections, Br's p orbital along the axis of Vzz holds 1.89 electrons, and the two across it 1.78 each on average. These counts move charge from anions to cations, so they compare only between sites with like neighbours, and to about 0.03 electron. In our tests an imbalance of under 0.2 electron followed the gradient poorly."]}, "run_times": {"this_property": ["r²SCAN single point with electric field gradients (28 atoms, 72 k-points): 20 s on 16 vCPUs (Intel Xeon).", "r²SCAN single point (28 atoms, 72 k-points): 33 s on 16 vCPUs (Intel Xeon).", "Together these used 14 vCPU-minutes."]}}